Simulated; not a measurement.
{"formula": "Sr2CuO2I2", "space_group": "I4/mmm", "property": "phonon spectrum", "method": {"name": "harmonic phonons by finite displacements in r²SCAN+rVV10", "program": "The DFT code for the forces and phonopy 4.13 for the dynamical matrices, with our own scripts for the force constants, their interpolation and the sums", "known_error": "In our tests of r²SCAN on magnetic insulators, mostly with a U, the highest optical frequency at Γ, without any longitudinal shift, was typically 1% from the measured one and at worst 35% (17 crystals), and the entropy, which lacks the spins' part, up to 22% too low (4). Those tests had phonopy's usual interpolation, and not this one, which hasn't been tested against measurement. It's least sure for the softest sound waves, which it can make too stiff or too soft, and so for the displacements, above all in layers, chains or molecules."}, "notes": ["The force constants are from frozen waves at 5 distinct wavevectors, on a superlattice that is at least 8 Å across.", "Its magnetic state has less symmetry than its space group, as has any distortion that comes with it, which can split modes, and where it makes two kinds of one named point, the softer is listed.", "The LO–TO splitting is from Born charges and ε∞ found by perturbation theory with PBEsol+U, on the crystal as relaxed in PBEsol+U, with a U of 7 eV on Cu, so the longitudinal modes and the highest frequency are less sure than the rest.", "The optical frequencies at Γ are without the shift of the longitudinal modes.", "The sums over the modes are given whether or not the crystal survives to each temperature, and leave out anharmonicity, thermal expansion and the spins' part.", "An instability between the calculated wavevectors could be missed, as could a weak one to a uniform strain.", "The Debye temperature is that of a Debye spectrum with the same mean frequency, and can lie far from the usual one, which rests on the sound waves.", "Wavevectors q are in the reciprocal axes of the conventional cell.", "The values leave out spin–orbit coupling.", "The remaining notes are on the crystal's structure and ground state.", "Without a U, the gap in r²SCAN+rVV10 of a compound with moments on an open d shell can be several times too narrow.", "r²SCAN+rVV10 can choose the wrong magnetic order, or give one to a crystal that really has none."], "caution": "Some of these results are doubtful; see the notes after them.", "structure": {"cell": {"a": 4.02, "c": 19.825}, "sites": [["Sr", "4e", 0, 0, 0.417], ["Cu", "2a", 0, 0, 0], ["O", "4c", 0, 0.5, 0], ["I", "4e", 0, 0, 0.1703]], "relaxed_in": "r²SCAN+rVV10", "starting_structure": "a calculated one from the Materials Project"}, "values": {"has_imaginary_modes": false, "highest_frequency_cm-1": 492, "optical_frequencies_at_gamma_cm-1": [56, 56, 84, 93, 93, 99, 127, 127, 143, 167, 167, 200, 249, 331, 331, 363, 453, 453], "highest_longitudinal_frequency_at_gamma_cm-1": 486, "frequencies_at_zone_boundary_cm-1": {"q = (0, 0, 1)": [19, 19, 28, 50, 50, 73, 95, 95, 110, 127, 127, 149, 167, 167, 200, 250, 331, 331, 409, 453, 453], "q = (1/2, 0, 1/2)": [65, 69, 69, 70, 76, 99, 111, 115, 118, 122, 153, 176, 176, 181, 232, 277, 279, 328, 382, 419, 428], "q = (1/2, 1/2, 0)": [76, 78, 91, 91, 94, 94, 110, 146, 147, 149, 149, 158, 160, 216, 250, 250, 260, 260, 287, 436, 479]}, "dispersion_cm-1": {"(ζ, 0, 0)": {"ζ = 0": [0, 0, 0, 56, 56, 84, 93, 97, 99, 127, 127, 143, 167, 177, 200, 249, 331, 363, 364, 453, 486], "ζ = 1/4*": [42, 55, 63, 66, 74, 82, 105, 108, 122, 129, 138, 159, 171, 172, 202, 253, 328, 329, 375, 441, 464], "ζ = 1/2*": [64, 69, 70, 72, 74, 100, 111, 115, 118, 122, 153, 176, 176, 181, 232, 277, 279, 328, 382, 419, 428], "ζ = 3/4*": [42, 58, 60, 64, 75, 85, 103, 109, 121, 133, 134, 160, 171, 172, 199, 253, 329, 334, 373, 441, 460], "ζ = 1": [19, 19, 28, 50, 50, 73, 95, 95, 110, 127, 127, 149, 167, 167, 200, 250, 331, 331, 409, 453, 453]}, "(ζ, ζ, 0)": {"ζ = 0": [0, 0, 0, 56, 56, 84, 93, 97, 99, 127, 127, 143, 167, 177, 200, 249, 331, 363, 364, 453, 486], "ζ = 1/8*": [29, 42, 63, 63, 63, 78, 99, 103, 123, 129, 131, 148, 171, 177, 193, 250, 319, 343, 379, 430, 491], "ζ = 1/4*": [59, 71, 74, 75, 78, 91, 103, 123, 129, 138, 150, 159, 161, 203, 206, 252, 288, 303, 374, 406, 490], "ζ = 3/8*": [73, 74, 86, 89, 90, 98, 108, 137, 140, 144, 146, 161, 163, 228, 243, 251, 254, 266, 315, 428, 482], "ζ = 1/2": [76, 78, 91, 91, 94, 94, 110, 146, 147, 149, 149, 158, 160, 216, 250, 250, 260, 260, 287, 436, 479]}, "(0, 0, ζ)": {"ζ = 0": [0, 0, 0, 56, 56, 84, 93, 93, 106, 127, 127, 148, 167, 167, 200, 249, 331, 331, 402, 453, 453], "ζ = 1/4*": [7, 7, 10, 55, 55, 83, 94, 94, 107, 127, 127, 148, 167, 167, 200, 249, 331, 331, 403, 453, 453], "ζ = 1/2*": [13, 13, 19, 53, 53, 79, 94, 94, 109, 127, 127, 148, 167, 167, 200, 249, 331, 331, 405, 453, 453], "ζ = 3/4*": [17, 17, 25, 51, 51, 75, 95, 95, 110, 127, 127, 149, 167, 167, 200, 250, 331, 331, 408, 453, 453], "ζ = 1": [19, 19, 28, 50, 50, 73, 95, 95, 110, 127, 127, 149, 167, 167, 200, 250, 331, 331, 409, 453, 453]}}, "density_of_states": {"bin_width_cm-1": 25, "percent_of_modes": [0, 2, 14, 13, 10, 11, 11, 4, 3, 3, 7, 3, 3, 2, 2, 3, 3, 2, 2, 3]}, "mean_frequency_cm-1": 187, "mean_frequency_by_element_cm-1": {"Sr": 137, "Cu": 191, "O": 338, "I": 83}, "debye_temperature_of_the_mean_frequency_K": 358, "widest_gap_cm-1": 0, "zero_point_energy_meV_per_atom": 34.7, "vibrational_free_energy_meV_per_atom": {"50 K": 34, "100 K": 30, "200 K": 10, "298 K": -20, "600 K": -154, "1000 K": -391}, "vibrational_entropy_J_per_K_mol_atoms": {"50 K": 4.3, "100 K": 12.3, "200 K": 24.9, "298 K": 33.7, "600 K": 50.3, "1000 K": 62.9}, "isochoric_heat_capacity_J_per_K_mol_atoms": {"50 K": 8.0, "100 K": 15.1, "200 K": 20.9, "298 K": 22.9, "600 K": 24.4, "1000 K": 24.7}, "isochoric_specific_heat_at_298_K_J_per_g_K": 0.305, "mean_on_site_force_constant_N_per_m": {"Sr": 107, "Cu": 159, "O": 116, "I": 57}, "rms_displacement_along_one_axis_at_298_K_Å": {"Sr": 0.091, "Cu": 0.084, "O": 0.093, "I": 0.107}, "rms_displacement_along_one_axis_at_0_K_Å": {"Sr": 0.04, "Cu": 0.041, "O": 0.06, "I": 0.042}, "rms_displacement_by_axis_at_298_K_Å": {"Sr": {"c": 0.104, "perpendicular to c": 0.084}, "Cu": {"c": 0.108, "perpendicular to c": 0.069}, "O": {"c": 0.114, "perpendicular to c": 0.081}, "I": {"c": 0.117, "perpendicular to c": 0.101}}}, "ground_state": {"method": "r²SCAN+rVV10", "program": "dft", "energy_above_hull_meV_per_atom": 0, "magnetic_order": "antiferromagnetic"}, "notes_on_the_results": {"notes": ["For the interpolation, each force constant, apart from the dipoles' part, which is summed by Ewald's method, is shared among its pair's periodic images, with weights that fall as the seventh power of their distance, and the shares are then adjusted to meet Born and Huang's conditions of rotational invariance and zero stress. That leaves the modes at the superlattice's own wavevectors as they were calculated.", "The zone's boundary is listed only where a wave doubles the cell. The softest mode there has 44% of its kinetic energy on I, 36% on Sr and 13% on Cu, and moves the atoms mostly perpendicular to c.", "The spectrum has no gap wider than 6 cm⁻¹.", "The displacements are rough, since they rest on long waves that slide layers, chains or molecules past one another.", "The forces are those of its calculated antiferromagnetic order at 0 K.", "The dispersion's lines are in the reciprocal axes of the conventional cell, and run from Γ up to the wave that doubles the primitive cell. A point with * is interpolated, which is least sure for the lowest branches, and can make a real mode imaginary, or an imaginary one real. At ζ = 0 the longitudinal modes have their shift for that direction. On a superlattice under 10 Å across, a low mode with * can be off by half or more, as one was in our test of HfVGe. The moments make some equivalent directions unlike. Each line is only one of those, and its indices don't say which."]}, "run_times": {"this_property": ["r²SCAN+rVV10 single point, 36 runs (spin-polarised): from 18 s (14 atoms, 192 k-points) to 77 s (28 atoms, 96 k-points) on 16 vCPUs (AMD EPYC), summing to 32 min.", "PBEsol+U single point, 5 runs (14 atoms, spin-polarised): from 7 s (24 k-points, light settings) to 24 s (160 k-points) on 4 vCPUs (AMD EPYC), summing to 64 s.", "PBEsol+U search for the lowest filling of the orbitals, 2 runs (14 atoms, 15 k-points, spin-polarised, light settings): 5 to 8 s each on 4 vCPUs (AMD EPYC).", "PBEsol+U relaxation, 2 runs (14 atoms, spin-polarised): 10 s (128 k-points, 2 steps) and 15 s (75 k-points, 7 steps) on 16 vCPUs (AMD EPYC).", "PBEsol+U single point with band energies, 4 runs (14 atoms, 128 k-points, spin-polarised): from 12 s (bands at 15 k-points) to 21 s (bands at 83 k-points) on 16 vCPUs (AMD EPYC), summing to 64 s.", "PBEsol+U single point with band energies (14 atoms, 128 k-points, bands at 8 k-points, spin-polarised): 20 s on 4 vCPUs (AMD EPYC).", "PBEsol+U DFPT permittivity and Born charges with their ground state (14 atoms, 128 k-points, further k-points of its own for the field's response, spin-polarised): 70 s on 16 vCPUs (AMD EPYC).", "phonopy, phonon spectrum and thermal properties from given force constants (7 atoms): 2 s on 4 vCPUs (AMD EPYC).", "phonopy, phonon spectrum and thermal properties from given force constants (7 atoms): 10 s on 1 vCPU (Intel Xeon).", "phonopy, phonon density of states from given force constants (7 atoms): 4 s on 1 vCPU (Intel Xeon).", "phonopy, phonon dispersion from given force constants (7 atoms): 1 s on 1 vCPU (Intel Xeon).", "Together these used 9.4 vCPU-hours."]}}